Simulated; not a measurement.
{"formula": "MgSiO3", "space_group": "C2/c", "property": "effective masses", "method": {"name": "r²SCAN without spin–orbit coupling or phonons, as the bare bands' conductivity masses, averaged over each edge's carriers at 300 K", "program": "The DFT code and BoltzTraP2 26.3.1", "known_error": "In our tests against HSE06 with spin–orbit coupling, r²SCAN's mean masses were 8% off for the electrons of 12 semiconductors and 13% off for the holes of nine, which were mostly too light."}, "notes": ["A carrier's mass is the harmonic mean over directions.", "The distance to the next band is the least at one k-point, among the states within 0.1 eV of the edge.", "Coordinates of k are in the reciprocal axes of the conventional cell.", "The remaining notes are on the crystal's structure and ground state.", "A real form can lie above another if it is made at high pressure or temperature. DFT can also misrank two forms, as r²SCAN puts rutile above anatase, and hcp Co above bcc.", "The gap in r²SCAN is typically 20 to 30% too narrow, by our tests."], "values": {"electron_mass_mₑ": 0.43, "electron_masses_by_direction_mₑ": {"at 5° from c": 0.4, "along b": 0.44, "at 5° from the normal to the bc plane": 0.46}, "electron_density_of_states_mass_mₑ": 0.43, "effective_density_of_conduction_states_at_300_K_per_cm3": 7e+18, "conduction_bottom_at": "Γ", "distance_to_the_next_conduction_band_eV": 3.11, "hole_mass_mₑ": 2.7, "hole_masses_by_direction_mₑ": {"at 27° from a": 1.1, "along b": 7.2, "at 27° from the normal to the ab plane": 19}, "hole_density_of_states_mass_mₑ": 5.2, "effective_density_of_valence_states_at_300_K_per_cm3": 3e+20, "valence_top_at": "zone-boundary point k = (1, 0, 0)", "distance_to_the_next_valence_band_eV": 0.22}, "structure": {"cell": {"a": 9.39, "b": 8.818, "c": 4.994, "beta": 102.46}, "sites": [["Mg", "4e", 0, 0.0958, 0.25], ["Mg", "4e", 0, 0.7286, 0.25], ["Si", "8f", 0.2017, 0.4095, 0.2853], ["O", "8f", 0.1211, 0.2655, 0.1322], ["O", "8f", 0.1217, 0.0916, 0.6408], ["O", "8f", 0.1469, 0.4419, 0.5784]], "relaxed_in": "r²SCAN", "starting_structure": "a calculated one from the Materials Project"}, "ground_state": {"method": "r²SCAN", "program": "dft", "energy_above_hull_meV_per_atom": 9, "magnetic_order": "none"}, "notes_on_the_results": {"notes": ["The remaining notes are on the crystal's structure and ground state.", "The crystal lies 9 meV per atom above another structure of this formula, a measured one (COD 1548551) in space group P2_1/c."]}, "run_times": {"this_property": ["r²SCAN single point with band energies, 5 runs (20 atoms, 48 k-points): from 10 s (bands at 88 k-points) to 26 s (bands at 320 k-points) on 16 vCPUs, summing to 95 s.", "BoltzTraP2, band interpolation and Boltzmann transport (20 atoms, 3 bands, 608 irreducible k-points): 7 s on 4 vCPUs (Intel Xeon).", "Together these used 26 vCPU-minutes."]}}